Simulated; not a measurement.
{"formula": "RbV2WO8", "space_group": "C2/m", "property": "relaxed structure and formation energy", "method": {"name": "r²SCAN+U (U = 1 eV on V and 3 eV on W)", "program": "dft", "known_error": "On oxides and halides with a U in our tests, it missed measured formation enthalpies by 0.03 eV per atom and volumes by 1% on average. Its competing phases and elements may have used any of our builds. Put on one zero, their energies agreed within 0.13 meV per atom in nine of ten, but about one magnetic run in fifty ended in another state."}, "notes": ["A learned potential took the relaxation's first steps, and DFT finished it. No distortion of lower symmetry was looked for, except any that an order of spins or orbitals brings, so the crystal may be unstable against one.", "The values with spin–orbit coupling rest on a further run, with no atom moved and the spins started along c. All the others leave it out.", "The hull is built from a list of measured and predicted phases of these elements, in the same method. Most of those were relaxed by a learned potential and then loosely by DFT, which in a few left the potential's cell as it was.", "The energies of the metals with a U, and of O₂, F₂ and Cl₂, each have a shift that is fitted to measured formation enthalpies.", "The states at the Fermi level are averaged over about 0.1 eV.", "A label such as O1 counts that element's sites, in the structure's order.", "The formation energy is relative to bcc Rb, V's fitted energy, W's fitted energy and O₂'s fitted energy.", "Our list of phases has no other structure of this formula, so none was compared.", "The formation energy isn't corrected for spin–orbit coupling.", "The magnetic orders were compared without spin–orbit coupling, which is strong on W, and can change which is lowest.", "r²SCAN+U can choose the wrong magnetic order, or give one to a crystal that really has none.", "A U can give moments to a compound with one d electron that really has none, as it does the metal SrVO₃, and VO₂, whose ions really pair.", "With a U, an order of the d orbitals can distort a crystal far more than it really does."], "caution": "Some of these results are doubtful; see the notes after them.", "structure": {"cell": {"a": 9.267, "b": 5.6, "c": 7.993, "beta": 92.74}, "sites": [["Rb", "2a", 0, 0, 0], ["V", "4i", 0.3572, 0, 0.7097], ["W", "2c", 0, 0, 0.5], ["O", "4i", 0.1992, 0, 0.5847], ["O", "4i", 0.3223, 0, 0.9054], ["O", "8j", 0.0441, 0.2395, 0.3362]], "relaxed_in": "r²SCAN+U (U = 1 eV on V and 3 eV on W)", "before_relaxation": {"source": "a calculated one from the Alexandria database", "space_group": "P-3m1", "cell": {"a": 5.659, "c": 7.95}, "sites": [["Rb", "1a", 0, 0, 0], ["V", "2d", "1/3", "2/3", 0.2792], ["W", "1b", 0, 0, 0.5], ["O", "2d", "1/3", "2/3", 0.0718], ["O", "6i", 0.1615, 0.8385, 0.3542]]}}, "values": {"formation_energy_eV_per_atom": -2.328, "energy_above_hull_meV_per_atom": 46, "band_gap_eV": 0.0, "states_at_fermi_level_per_eV_per_atom": 0.08, "unenhanced_sommerfeld_coefficient_mJ_per_K2_per_mol_of_atoms": 0.18, "density_g_per_cm3": 4.0, "volume_Å3_per_atom": 17.26, "magnetic_order": "antiferromagnetic", "kind_of_order_is_decided_in_this_method": true, "net_moment_μB_per_formula_unit": 0.0, "band_gap_with_spin_orbit_eV": 0.0, "states_at_fermi_level_with_spin_orbit_per_eV_per_atom": 0.08, "dimensions_of_bonding": 3, "is_polar": false, "nearest_neighbours_Å": {"V–O": 1.61, "W–O": 1.93, "Rb–O": 3.01}, "neighbours": {"Rb": "10 O (4 at 3.01, 2 at 3.12 and 4 at 3.32 Å) [2 more O at 3.87 Å]", "V": "4 O (1 at 1.61, 1 at 1.73 and 2 at 1.77 Å) [VO₄ tetrahedron]", "W": "6 O (4 at 1.93 and 2 at 1.94 Å) [WO₆ octahedron]", "O1": "1 V at 1.73 Å and 1 W at 1.94 Å (V–O–W 165°)", "O2": "1 V at 1.61 Å and 3 Rb (1 at 3.12 and 2 at 3.32 Å)", "O3": "1 V at 1.77 Å, 1 W at 1.93 Å (V–O–W 147°) and 1 Rb at 3.01 Å"}, "shortest_distances_of_other_pairs_Å": {"V–W": 3.55, "Rb–V": 3.83, "Rb–W": 4.0}, "lowest_mixture_of_other_formulas": [{"formula": "Rb2V3O8", "space_group": "P4bm", "share_of_atoms": 0.542, "formation_energy_eV_per_atom": -2.46, "structure_is_from": "the Materials Project"}, {"formula": "WO3", "space_group": "Pbcn", "share_of_atoms": 0.333, "formation_energy_eV_per_atom": -2.2, "structure_is_from": "the Materials Project"}, {"formula": "VO2", "space_group": "P2_1/c", "share_of_atoms": 0.125, "formation_energy_eV_per_atom": -2.465, "structure_is_from": "our own calculations"}], "energy_above_that_mixture_meV_per_atom": 46}, "notes_on_the_results": {"notes": ["The crystal's relaxation began in space group P-3m1 with 12 atoms in the primitive cell, and didn't keep that symmetry.", "Through its 4 O, V shares corners with 3 W. Through its 6 O, W shares corners with 6 V. That count leaves out Rb.", "Occupations of the d shells' natural orbitals, out of 1 for each spin, with U = 1 eV on V and 3 eV on W: V, majority 0.38, 0.37 × 2, 0.33, 0.32 and minority 0.36, 0.32 × 2, 0.25, 0.24; W, majority 0.71, 0.42, 0.37, 0.36, 0.30 and minority 0.36 × 2, 0.27, 0.26, 0.23.", "The electrons with a U may settle in several states, and this is the lowest that a search found in this cell. The orbitals with a U have less symmetry than the starting structure, and the atoms were free to follow.", "Its Fermi level lies about 0.7 eV above a gap of about 2.0 eV, with 2 electrons between them for every 24 atoms.", "The crystal comes out as a metal with its U, which suits insulators: a U favours moments, and an order of charges or orbitals that would open a gap can be missed."]}, "run_times": {"relaxation_and_ground_state": ["The learned potential PET-OMat, first guess at the structure, which DFT may not use (12 atoms): 7 s on 4 vCPUs (AMD EPYC).", "r²SCAN+U single point, 3 runs (12 atoms, spin-polarised): from 9 s (48 k-points) to 46 s (144 k-points, light settings) on 4 vCPUs, summing to 83 s.", "r²SCAN+U search for the lowest filling of the orbitals, 4 runs (spin-polarised, light settings): from 76 s (12 atoms, 18 k-points) to 9.6 min (24 atoms, 9 k-points) on 4 vCPUs (Intel Xeon), summing to 14 min.", "r²SCAN+U single point, 24 runs: from 7 s (12 atoms, 84 k-points, light settings) to 82 s (12 atoms, 100 k-points, spin-polarised, light settings) on 4 vCPUs, summing to 11 min.", "r²SCAN+U single point, 22 runs (spin-polarised): from 8 s (24 atoms, 42 k-points, light settings) to 2.0 min (24 atoms, 243 k-points) on 16 vCPUs (Intel Xeon), summing to 10 min.", "r²SCAN+U relaxation, 8 runs (spin-polarised): from 29 s (12 atoms, 180 k-points, 8 steps) to 4.5 min (24 atoms, 48 k-points, 17 steps) on 16 vCPUs (Intel Xeon), summing to 11 min.", "r²SCAN+U single point with band energies (24 atoms, 243 k-points, bands at 164 k-points, spin-polarised): 2.1 min on 16 vCPUs (Intel Xeon).", "r²SCAN+U single point with density of states (24 atoms, 60 k-points, 480-point k-mesh for the density of states, spin-polarised): 33 s on 16 vCPUs (Intel Xeon).", "r²SCAN+U+SOC single point with density of states (24 atoms, 60 k-points, 480-point k-mesh for the density of states): 4.7 min on 16 vCPUs (Intel Xeon).", "Together these used 9.3 vCPU-hours."]}}